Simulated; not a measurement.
{"formula": "Sc3Zn5", "space_group": "I4/mmm", "property": "surface energy and work function", "of": {"face": "(1 0 1)", "termination": "half a plane of Zn, with Zn at 0.50 Å and Sc at 1.02 Å beneath it as cut"}, "method": {"name": "r²SCAN on a slab", "program": "dft", "known_error": "In our r²SCAN tests, work functions were 0.2 eV too low on average and up to 0.7 (37 faces of 16 crystals), and five elements' mean surface energies within 21% of measurement; compounds' are untested."}, "notes": ["The surface stress is rough: in our test on one face of a metal, it went from 0.8 to 1.9 N/m with the mesh and the thickness.", "The cut leaves half of one plane on each side, and a face that ends in a whole plane can have very different values.", "The cut breaks 28.3 Sc–Zn (2.74 to 3.19 Å), 28.3 Zn–Zn (2.74 to 3.19 Å) and 6.3 Sc–Sc (3.21 Å) bonds per nm², for the two new faces together.", "The slab is bare and stoichiometric. A learned potential (PET-OMat) chose its cut and starting positions, from which r²SCAN relaxed it. A reconstruction may have been missed, and no other thickness was tried."], "structure": {"cell": {"a": 4.517, "c": 13.344}, "sites": [["Sc", "2a", 0, 0, 0], ["Sc", "4e", 0, 0, 0.2624], ["Zn", "2b", 0, 0, 0.5], ["Zn", "8g", 0, 0.5, 0.1164]], "relaxed_in": "r²SCAN", "starting_structure": "a calculated one from the Alexandria database", "slab": {"atoms": 48, "thickness_A": 12.8, "surface_cell": {"a": 7.4, "b": 9.03, "gamma": 72.2}}}, "values": {"surface_energy_J_per_m2": 1.51, "work_function_eV": 4.01, "tensile_surface_stress_averaged_over_directions_N_per_m": 1.3, "outer_atoms_move_out_from_slab_middle_A": {"Zn": -0.31}}, "ground_state": {"method": "r²SCAN", "program": "dft", "energy_above_hull_meV_per_atom": 46, "magnetic_order": "none"}, "notes_on_the_results": {"notes": ["Another cut of this face gives 1.52 J/m², as the mean of its two sides.", "Another cut of this face gives 1.5 J/m²."]}, "run_times": {"this_property": ["The learned potential PET-OMat, first guess at the structure, which DFT may not use (8 atoms): 13 s on 4 vCPUs (AMD EPYC).", "The learned potential PET-OMat, screening and relaxations of candidate slabs, 4 runs (at most 112 atoms): from 32 s (1 face) to 3.0 min (14 faces) on 16 vCPUs, summing to 5.2 min.", "r²SCAN relaxation in a fixed cell, 5 runs (cell with vacuum): from 9 s (16 atoms, 64 k-points, 4 steps) to 2.1 min (48 atoms, 24 k-points, 5 steps) on 16 vCPUs, summing to 5.1 min.", "r²SCAN single point, 8 runs: from 19 s (16 atoms, 768 k-points) to 2.9 min (48 atoms, 48 k-points, cell with vacuum) on 16 vCPUs, summing to 10 min.", "r²SCAN single point, 2 runs: 46 s (8 atoms, 1,440 k-points) and 1.7 min (16 atoms, 144 k-points, cell with vacuum) on 4 vCPUs (Intel Xeon).", "Together these used 5.6 vCPU-hours.", "These runs were for 5 cuts of its faces together."]}}